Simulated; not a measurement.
{"material": "amorphous Sc₀.₇Ti₀.₃O₁.₆₅ on 4H-SiC", "family": "amorphous insulators on GaN and silicon carbide", "design": {"channel": "4H-SiC", "host": "Sc", "guest": "Ti", "share": 0.3, "nitrogen": 0}, "what": "one periodic stack of amorphous Sc₀.₇Ti₀.₃O₁.₆₅ and 4H-SiC(0001), with two interfaces", "formula": "Sc26Ti11C120H24O73Si120", "method": "Quenched from the melt with the learned potential PET-MAD, and partly relaxed in r²SCAN with the channel's inner planes held. The barriers use this stack's line-up, HSE06 edges for the channel, and dielectric-dependent PBE0 edges for the vibrating glass. The channel is two mirrored halves, whose backs are capped with hydrogen and face each other across a gap.", "check_against_measurements": {"summary": "Barriers for holes were compared with 18 photoemission values from three groups, mostly of simple oxides on GaN. A change of insulator within one group's values was 0.63 eV off, against 1.03 eV for predicting no change, but among the metal oxides alone it was hardly better than predicting no change. Barriers for electrons failed the same check (1.6 eV off, no better than no change), and oxynitrides, the interface's own dipole and the other properties are unchecked.", "properties": {"barrier for holes": {"bar": "missed, with an error in a change of 0.63 eV, where 0.5 was allowed and predicting no change gives 1.03", "least_change_taken_as_resolved": "0.65 eV"}}, "failed": {"barrier for electrons": "an error in a change of 1.63 eV, against a bar of 0.50 and 1.60 for predicting no change"}}, "known_limit": "Against 12 measured cases on GaN and SiC, ten of this method's conduction edges were within about 0.8 eV, as often high as low. MgO's was about 3 eV too low, and that of an oxide of Al and Ti 1.5 eV too high. So a change in the barrier for electrons between insulators was no better than predicting none.", "caveats": ["By our own rule, a cell is partly crystallised if its cations' strongest Bragg peak is over half a perfect crystal's. Glassy ones have 0.15 to 0.4 of it, and some lie between.", "The hybrid's gaps of these glasses can miss those of real films by about 2 eV either way. Silica's is 9.9 eV against a measured 8.9 (Afanas'ev and Stesmans, 2000), and MgO's barriers on GaN are 2.3 eV for holes and 0.1 for electrons, against a measured 1.2 and 2.8 (Supardan and colleagues, 2019)."], "quench_ps": 13.8, "partly_crystallised": false, "strongest_bragg_peak_of_the_cations": 0.241, "barriers_ev": {"electrons": -0.254, "holes": 2.363}, "r2scan_gap_at_one_k_point_ev": 1.801, "largest_force_left_ev_angstrom": 0.095, "structure_from_learned_potential": {"lattice_angstrom": [[9.228, 5.328, 0.0], [-9.228, 5.328, 0.0], [0.0, 0.0, 43.676]], "sites_fractional": [["Si", 0.9988, 0.5008, 0.6286], ["Si", 0.1667, 0.8329, 0.6279], ["Si", 0.9998, 0.0027, 0.6291], ["Si", 0.1654, 0.3362, 0.6292], ["Si", 0.3307, 0.6681, 0.6268], ["Si", 0.3355, 0.1684, 0.628], ["Si", 0.4979, 0.4986, 0.6273], ["Si", 0.6652, 0.8351, 0.6259], ["Si", 0.5033, 0.0001, 0.6277], ["Si", 0.6674, 0.3364, 0.6286], ["Si", 0.8332, 0.6674, 0.6268], ["Si", 0.8301, 0.162, 0.6293], ["C", 0.1635, 0.6653, 0.6125], ["C", 0.3352, 0.0014, 0.6138], ["C", 0.168, 0.1696, 0.6144], ["C", 0.3318, 0.5001, 0.6137], ["C", 0.4987, 0.8331, 0.6122], ["C", 0.501, 0.3342, 0.613], ["C", 0.665, 0.6667, 0.6131], ["C", 0.8331, 0.0002, 0.6128], ["C", 0.668, 0.1692, 0.6142], ["C", 0.8334, 0.5005, 0.6133], ["C", 0.0002, 0.8356, 0.6139], ["C", 0.9971, 0.3319, 0.6145], ["Si", 0.1657, 0.6662, 0.5699], ["Si", 0.3337, 0.0003, 0.5703], ["Si", 0.1669, 0.1673, 0.5706], ["Si", 0.3327, 0.4995, 0.5701], ["Si", 0.4995, 0.8334, 0.5695], ["Si", 0.5002, 0.3333, 0.5699], ["Si", 0.6662, 0.6665, 0.5698], ["Si", 0.8336, 0.0004, 0.5699], ["Si", 0.6671, 0.1674, 0.5705], ["Si", 0.8335, 0.4998, 0.57], ["Si", 0.0001, 0.834, 0.5703], ["Si", 0.9993, 0.3328, 0.5707], ["C", 0.1667, 0.5, 0.5555], ["C", 0.3333, 0.8333, 0.5555], ["C", 0.1667, 1.0, 0.5555], ["C", 0.3333, 0.3333, 0.5555], ["C", 0.5, 0.6667, 0.5555], ["C", 0.5, 0.1667, 0.5555], ["C", 0.6667, 0.5, 0.5555], ["C", 0.8333, 0.8333, 0.5555], ["C", 0.6667, 1.0, 0.5555], ["C", 0.8333, 0.3333, 0.5555], ["C", 0.0, 0.6667, 0.5555], ["C", 0.0, 0.1667, 0.5555], ["Si", 0.1667, 0.5, 0.5121], ["Si", 0.3333, 0.8333, 0.5121], ["Si", 0.1667, 1.0, 0.5121], ["Si", 0.3333, 0.3333, 0.5121], ["Si", 0.5, 0.6667, 0.5121], ["Si", 0.5, 0.1667, 0.5121], ["Si", 0.6667, 0.5, 0.5121], ["Si", 0.8333, 0.8333, 0.5121], ["Si", 0.6667, 1.0, 0.5121], ["Si", 0.8333, 0.3333, 0.5121], ["Si", 0.0, 0.6667, 0.5121], ["Si", 0.0, 0.1667, 0.5121], ["C", 0.1667, 0.6667, 0.4977], ["C", 0.3333, 0.0, 0.4977], ["C", 0.1667, 0.1667, 0.4977], ["C", 0.3333, 0.5, 0.4977], ["C", 0.5, 0.8333, 0.4977], ["C", 0.5, 0.3333, 0.4977], ["C", 0.6667, 0.6667, 0.4977], ["C", 0.8333, 0.0, 0.4977], ["C", 0.6667, 0.1667, 0.4977], ["C", 0.8333, 0.5, 0.4977], ["C", 0.0, 0.8333, 0.4977], ["C", 0.0, 0.3333, 0.4977], ["Si", 0.1667, 0.6667, 0.4545], ["Si", 0.3333, 0.0, 0.4545], ["Si", 0.1667, 0.1667, 0.4545], ["Si", 0.3333, 0.5, 0.4545], ["Si", 0.5, 0.8333, 0.4545], ["Si", 0.5, 0.3333, 0.4545], ["Si", 0.6667, 0.6667, 0.4545], ["Si", 0.8333, 0.0, 0.4545], ["Si", 0.6667, 0.1667, 0.4545], ["Si", 0.8333, 0.5, 0.4545], ["Si", 0.0, 0.8333, 0.4545], ["Si", 0.0, 0.3333, 0.4545], ["C", 1.0, 0.5, 0.4402], ["C", 0.1667, 0.8333, 0.4402], ["C", 0.0, 0.0, 0.4402], ["C", 0.1667, 0.3333, 0.4402], ["C", 0.3333, 0.6667, 0.4402], ["C", 0.3333, 0.1667, 0.4402], ["C", 0.5, 0.5, 0.4402], ["C", 0.6667, 0.8333, 0.4402], ["C", 0.5, 1.0, 0.4402], ["C", 0.6667, 0.3333, 0.4402], ["C", 0.8333, 0.6667, 0.4402], ["C", 0.8333, 0.1667, 0.4402], ["Si", 1.0, 0.5, 0.3968], ["Si", 0.1667, 0.8333, 0.3968], ["Si", 0.0, 0.0, 0.3968], ["Si", 0.1667, 0.3333, 0.3968], ["Si", 0.3333, 0.6667, 0.3968], ["Si", 0.3333, 0.1667, 0.3968], ["Si", 0.5, 0.5, 0.3968], ["Si", 0.6667, 0.8333, 0.3968], ["Si", 0.5, 1.0, 0.3968], ["Si", 0.6667, 0.3333, 0.3968], ["Si", 0.8333, 0.6667, 0.3968], ["Si", 0.8333, 0.1667, 0.3968], ["C", 0.1667, 0.6667, 0.3824], ["C", 0.3333, 0.0, 0.3824], ["C", 0.1667, 0.1667, 0.3824], ["C", 0.3333, 0.5, 0.3824], ["C", 0.5, 0.8333, 0.3824], ["C", 0.5, 0.3333, 0.3824], ["C", 0.6667, 0.6667, 0.3824], ["C", 0.8333, 0.0, 0.3824], ["C", 0.6667, 0.1667, 0.3824], ["C", 0.8333, 0.5, 0.3824], ["C", 0.0, 0.8333, 0.3824], ["C", 0.0, 0.3333, 0.3824], ["H", 0.1667, 0.6667, 0.3579], ["H", 0.3333, 0.0, 0.3579], ["H", 0.1667, 0.1667, 0.3579], ["H", 0.3333, 0.5, 0.3579], ["H", 0.5, 0.8333, 0.3579], ["H", 0.5, 0.3333, 0.3579], ["H", 0.6667, 0.6667, 0.3579], ["H", 0.8333, 0.0, 0.3579], ["H", 0.6667, 0.1667, 0.3579], ["H", 0.8333, 0.5, 0.3579], ["H", 0.0, 0.8333, 0.3579], ["H", 0.0, 0.3333, 0.3579], ["Si", 0.0001, 0.5041, 0.9998], ["Si", 0.1676, 0.8379, 0.0], ["Si", 0.9998, 0.0043, 0.0009], ["Si", 0.1661, 0.335, 0.9987], ["Si", 0.3332, 0.6697, 0.9988], ["Si", 0.3352, 0.1698, 0.9991], ["Si", 0.4996, 0.5076, 0.9997], ["Si", 0.6662, 0.8393, 0.9995], ["Si", 0.5033, 0.0048, 0.9996], ["Si", 0.6671, 0.3399, 0.9995], ["Si", 0.8354, 0.6738, 0.9984], ["Si", 0.8351, 0.1752, 0.0006], ["C", 0.1673, 0.6709, 0.0136], ["C", 0.3357, 0.0028, 0.0138], ["C", 0.1679, 0.1692, 0.014], ["C", 0.3318, 0.5024, 0.0139], ["C", 0.5003, 0.8372, 0.0141], ["C", 0.5005, 0.3392, 0.0136], ["C", 0.6689, 0.6734, 0.0134], ["C", 0.8327, 0.0053, 0.0139], ["C", 0.6672, 0.1726, 0.0142], ["C", 0.8331, 0.5061, 0.0138], ["C", 0.0003, 0.837, 0.0143], ["C", 0.0016, 0.3377, 0.0144], ["Si", 0.1669, 0.6674, 0.0572], ["Si", 0.3338, 0.0002, 0.0574], ["Si", 0.1671, 0.1673, 0.0574], ["Si", 0.3327, 0.5001, 0.0572], ["Si", 0.5, 0.8339, 0.0574], ["Si", 0.5, 0.3344, 0.0572], ["Si", 0.6673, 0.6679, 0.0572], ["Si", 0.833, 0.0008, 0.0576], ["Si", 0.6667, 0.1678, 0.0576], ["Si", 0.8331, 0.5012, 0.0572], ["Si", 0.9999, 0.8335, 0.0576], ["Si", 0.0005, 0.3341, 0.0575], ["C", 0.1667, 0.5, 0.0719], ["C", 0.3333, 0.8333, 0.0719], ["C", 0.1667, 1.0, 0.0719], ["C", 0.3333, 0.3333, 0.0719], ["C", 0.5, 0.6667, 0.0719], ["C", 0.5, 0.1667, 0.0719], ["C", 0.6667, 0.5, 0.0719], ["C", 0.8333, 0.8333, 0.0719], ["C", 0.6667, 1.0, 0.0719], ["C", 0.8333, 0.3333, 0.0719], ["C", 0.0, 0.6667, 0.0719], ["C", 0.0, 0.1667, 0.0719], ["Si", 0.1667, 0.5, 0.1153], ["Si", 0.3333, 0.8333, 0.1153], ["Si", 0.1667, 1.0, 0.1153], ["Si", 0.3333, 0.3333, 0.1153], ["Si", 0.5, 0.6667, 0.1153], ["Si", 0.5, 0.1667, 0.1153], ["Si", 0.6667, 0.5, 0.1153], ["Si", 0.8333, 0.8333, 0.1153], ["Si", 0.6667, 1.0, 0.1153], ["Si", 0.8333, 0.3333, 0.1153], ["Si", 0.0, 0.6667, 0.1153], ["Si", 0.0, 0.1667, 0.1153], ["C", 0.1667, 0.6667, 0.1297], ["C", 0.3333, 0.0, 0.1297], ["C", 0.1667, 0.1667, 0.1297], ["C", 0.3333, 0.5, 0.1297], ["C", 0.5, 0.8333, 0.1297], ["C", 0.5, 0.3333, 0.1297], ["C", 0.6667, 0.6667, 0.1297], ["C", 0.8333, 0.0, 0.1297], ["C", 0.6667, 0.1667, 0.1297], ["C", 0.8333, 0.5, 0.1297], ["C", 0.0, 0.8333, 0.1297], ["C", 0.0, 0.3333, 0.1297], ["Si", 0.1667, 0.6667, 0.173], ["Si", 0.3333, 0.0, 0.173], ["Si", 0.1667, 0.1667, 0.173], ["Si", 0.3333, 0.5, 0.173], ["Si", 0.5, 0.8333, 0.173], ["Si", 0.5, 0.3333, 0.173], ["Si", 0.6667, 0.6667, 0.173], ["Si", 0.8333, 0.0, 0.173], ["Si", 0.6667, 0.1667, 0.173], ["Si", 0.8333, 0.5, 0.173], ["Si", 0.0, 0.8333, 0.173], ["Si", 0.0, 0.3333, 0.173], ["C", 1.0, 0.5, 0.1872], ["C", 0.1667, 0.8333, 0.1872], ["C", 0.0, 0.0, 0.1872], ["C", 0.1667, 0.3333, 0.1872], ["C", 0.3333, 0.6667, 0.1872], ["C", 0.3333, 0.1667, 0.1872], ["C", 0.5, 0.5, 0.1872], ["C", 0.6667, 0.8333, 0.1872], ["C", 0.5, 1.0, 0.1872], ["C", 0.6667, 0.3333, 0.1872], ["C", 0.8333, 0.6667, 0.1872], ["C", 0.8333, 0.1667, 0.1872], ["Si", 1.0, 0.5, 0.2306], ["Si", 0.1667, 0.8333, 0.2306], ["Si", 0.0, 0.0, 0.2306], ["Si", 0.1667, 0.3333, 0.2306], ["Si", 0.3333, 0.6667, 0.2306], ["Si", 0.3333, 0.1667, 0.2306], ["Si", 0.5, 0.5, 0.2306], ["Si", 0.6667, 0.8333, 0.2306], ["Si", 0.5, 1.0, 0.2306], ["Si", 0.6667, 0.3333, 0.2306], ["Si", 0.8333, 0.6667, 0.2306], ["Si", 0.8333, 0.1667, 0.2306], ["C", 0.1667, 0.6667, 0.245], ["C", 0.3333, 0.0, 0.245], ["C", 0.1667, 0.1667, 0.245], ["C", 0.3333, 0.5, 0.245], ["C", 0.5, 0.8333, 0.245], ["C", 0.5, 0.3333, 0.245], ["C", 0.6667, 0.6667, 0.245], ["C", 0.8333, 0.0, 0.245], ["C", 0.6667, 0.1667, 0.245], ["C", 0.8333, 0.5, 0.245], ["C", 0.0, 0.8333, 0.245], ["C", 0.0, 0.3333, 0.245], ["H", 0.1667, 0.6667, 0.2695], ["H", 0.3333, 0.0, 0.2695], ["H", 0.1667, 0.1667, 0.2695], ["H", 0.3333, 0.5, 0.2695], ["H", 0.5, 0.8333, 0.2695], ["H", 0.5, 0.3333, 0.2695], ["H", 0.6667, 0.6667, 0.2695], ["H", 0.8333, 0.0, 0.2695], ["H", 0.6667, 0.1667, 0.2695], ["H", 0.8333, 0.5, 0.2695], ["H", 0.0, 0.8333, 0.2695], ["H", 0.0, 0.3333, 0.2695], ["Sc", 0.4107, 0.7896, 0.7575], ["O", 0.8233, 0.6594, 0.6643], ["O", 0.2986, 0.4571, 0.8432], ["O", 0.1779, 0.8321, 0.6645], ["O", 0.5194, 0.3546, 0.8477], ["Sc", 0.0072, 0.1726, 0.6928], ["Sc", 0.3773, 0.1946, 0.8145], ["O", 0.9882, 0.4957, 0.9631], ["O", 0.4856, 0.2875, 0.9062], ["O", 0.5659, 0.9761, 0.7809], ["O", 0.5276, 0.5525, 0.9025], ["O", 0.3652, 0.0012, 0.8275], ["Ti", 0.1572, 0.4906, 0.8771], ["O", 0.7067, 0.5735, 0.7751], ["O", 0.0634, 0.3573, 0.7302], ["O", 0.913, 0.7362, 0.7212], ["Ti", 0.2667, 0.1288, 0.7341], ["O", 0.082, 0.1049, 0.73], ["O", 0.6999, 0.1871, 0.8444], ["O", 0.9995, 0.794, 0.7771], ["O", 0.7252, 0.7282, 0.8308], ["O", 0.0396, 0.5912, 0.7247], ["O", 0.6672, 0.35, 0.6666], ["Ti", 0.547, 0.0451, 0.8171], ["O", 0.011, 0.3654, 0.8456], ["Sc", 0.3422, 0.8666, 0.6907], ["O", 0.1558, 0.3473, 0.6672], ["O", 0.6593, 0.8515, 0.9609], ["O", 0.1549, 0.3186, 0.9617], ["O", 0.8224, 0.1396, 0.667], ["O", 0.9985, 0.5284, 0.7897], ["Sc", 0.4369, 0.1067, 0.9308], ["Sc", 0.167, 0.9673, 0.8754], ["Sc", 0.6664, 0.6717, 0.6883], ["O", 0.5356, 0.9637, 0.7219], ["Sc", 0.9758, 0.1503, 0.763], ["O", 0.5059, 0.2043, 0.7246], ["Ti", 0.8891, 0.8863, 0.8232], ["O", 0.5855, 0.2368, 0.7913], ["O", 0.2353, 0.7928, 0.7725], ["Sc", 0.8488, 0.364, 0.9346], ["O", 0.5179, 0.9905, 0.6648], ["Sc", 0.8083, 0.7676, 0.755], ["O", 0.2855, 0.1275, 0.7734], ["O", 0.3448, 0.1645, 0.9623], ["Sc", 0.6216, 0.4795, 0.9322], ["O", 0.8452, 0.6912, 0.9599], ["O", 0.1305, 0.2758, 0.7966], ["Sc", 0.864, 0.3574, 0.8176], ["Sc", 0.1707, 0.5277, 0.6951], ["Sc", 0.9533, 0.6049, 0.8773], ["O", 0.5222, 0.0163, 0.9614], ["Sc", 0.6567, 0.5249, 0.8192], ["O", 0.9899, 0.9969, 0.9629], ["Sc", 0.6515, 0.151, 0.7495], ["O", 0.7746, 0.4727, 0.9044], ["O", 0.5494, 0.9108, 0.8452], ["O", 0.6706, 0.3466, 0.9613], ["O", 0.8742, 0.9518, 0.7841], ["Sc", 0.6475, 0.3099, 0.8755], ["O", 0.2337, 0.1587, 0.8507], ["Sc", 0.377, 0.8208, 0.8743], ["Ti", 0.3063, 0.452, 0.8012], ["Sc", 0.0892, 0.2284, 0.844], ["O", 0.3572, 0.1867, 0.6657], ["Sc", 0.4733, 0.6744, 0.9309], ["O", 0.9955, 0.5032, 0.6666], ["O", 0.3425, 0.6733, 0.962], ["O", 0.6782, 0.8071, 0.7221], ["O", 0.8097, 0.4902, 0.842], ["O", 0.6689, 0.1681, 0.9083], ["Ti", 0.6782, 0.967, 0.6982], ["O", 0.6463, 0.5004, 0.7136], ["O", 0.8492, 0.0694, 0.9114], ["O", 0.1578, 0.8467, 0.9618], ["O", 0.5099, 0.5294, 0.9624], ["O", 0.4475, 0.4049, 0.7941], ["O", 0.0122, 0.4737, 0.9007], ["O", 0.3222, 0.6333, 0.8955], ["Ti", 0.4987, 0.3248, 0.6911], ["O", 0.1616, 0.318, 0.8908], ["Ti", 0.0896, 0.7787, 0.742], ["O", 0.0304, 0.8444, 0.8384], ["Sc", 0.059, 0.1719, 0.93], ["O", 0.567, 0.8839, 0.906], ["O", 0.8174, 0.0967, 0.7245], ["Sc", 0.7242, 0.0394, 0.8726], ["O", 0.8293, 0.1796, 0.9623], ["O", 0.6623, 0.8346, 0.6638], ["O", 0.3377, 0.965, 0.8945], ["O", 0.1611, 0.6751, 0.8545], ["Sc", 0.1114, 0.7387, 0.8088], ["Sc", 0.3854, 0.3752, 0.8795], ["O", 0.3717, 0.3288, 0.7232], ["Ti", 0.9601, 0.4262, 0.7521], ["O", 0.3123, 0.7015, 0.7191], ["Sc", 0.8518, 0.532, 0.6973], ["O", 0.8562, 0.247, 0.7775], ["O", 0.7852, 0.3708, 0.7346], ["O", 0.5014, 0.4941, 0.6652], ["O", 0.0052, 0.7779, 0.9015], ["O", 0.1254, 0.0386, 0.914], ["O", 0.8955, 0.0344, 0.8471], ["Sc", 0.5603, 0.385, 0.7547], ["O", 0.3636, 0.6164, 0.7826], ["Ti", 0.6862, 0.0132, 0.9366], ["Ti", 0.019, 0.8553, 0.94], ["O", 0.0005, 0.021, 0.6659], ["O", 0.2298, 0.9396, 0.7218], ["O", 0.3219, 0.6712, 0.6639]]}, "structure_after_r2scan": {"lattice_angstrom": [[9.228, 5.328, 0.0], [-9.228, 5.328, 0.0], [0.0, 0.0, 43.676]], "sites_fractional": [["Si", 0.9975, 0.4967, 0.6278], ["Si", 0.1658, 0.8299, 0.6277], ["Si", 0.9988, 0.9979, 0.6286], ["Si", 0.1637, 0.3318, 0.6289], ["Si", 0.3299, 0.6643, 0.6275], ["Si", 0.3335, 0.1637, 0.6275], ["Si", 0.4953, 0.4929, 0.6271], ["Si", 0.6643, 0.8305, 0.6256], ["Si", 0.5028, 0.9969, 0.6275], ["Si", 0.6657, 0.3315, 0.6284], ["Si", 0.8326, 0.663, 0.6269], ["Si", 0.8294, 0.1579, 0.6293], ["C", 0.1634, 0.6624, 0.6128], ["C", 0.3343, 0.9979, 0.6136], ["C", 0.1667, 0.166, 0.6143], ["C", 0.3307, 0.497, 0.614], ["C", 0.4976, 0.8294, 0.6125], ["C", 0.4995, 0.33, 0.6129], ["C", 0.6638, 0.6621, 0.6133], ["C", 0.8319, 0.9962, 0.6129], ["C", 0.6675, 0.1658, 0.6143], ["C", 0.8319, 0.4965, 0.6133], ["C", 0.9989, 0.8315, 0.6138], ["C", 0.9961, 0.3282, 0.6144], ["Si", 0.1658, 0.6657, 0.5699], ["Si", 0.3337, 0.9998, 0.5702], ["Si", 0.1667, 0.1668, 0.5704], ["Si", 0.3325, 0.4992, 0.5702], ["Si", 0.4991, 0.8325, 0.5696], ["Si", 0.5, 0.3326, 0.5698], ["Si", 0.666, 0.6658, 0.5698], ["Si", 0.8333, 0.9997, 0.5699], ["Si", 0.6671, 0.1668, 0.5704], ["Si", 0.8332, 0.4991, 0.5699], ["Si", 0.9998, 0.8332, 0.5703], ["Si", 0.9989, 0.332, 0.5705], ["C", 0.1667, 0.5, 0.5555], ["C", 0.3333, 0.8333, 0.5555], ["C", 0.1667, 1.0, 0.5555], ["C", 0.3333, 0.3333, 0.5555], ["C", 0.5, 0.6667, 0.5555], ["C", 0.5, 0.1667, 0.5555], ["C", 0.6667, 0.5, 0.5555], ["C", 0.8333, 0.8333, 0.5555], ["C", 0.6667, 1.0, 0.5555], ["C", 0.8333, 0.3333, 0.5555], ["C", 0.0, 0.6667, 0.5555], ["C", 0.0, 0.1667, 0.5555], ["Si", 0.1667, 0.5, 0.5121], ["Si", 0.3333, 0.8333, 0.5121], ["Si", 0.1667, 1.0, 0.5121], ["Si", 0.3333, 0.3333, 0.5121], ["Si", 0.5, 0.6667, 0.5121], ["Si", 0.5, 0.1667, 0.5121], ["Si", 0.6667, 0.5, 0.5121], ["Si", 0.8333, 0.8333, 0.5121], ["Si", 0.6667, 1.0, 0.5121], ["Si", 0.8333, 0.3333, 0.5121], ["Si", 0.0, 0.6667, 0.5121], ["Si", 0.0, 0.1667, 0.5121], ["C", 0.1667, 0.6667, 0.4977], ["C", 0.3333, 0.0, 0.4977], ["C", 0.1667, 0.1667, 0.4977], ["C", 0.3333, 0.5, 0.4977], ["C", 0.5, 0.8333, 0.4977], ["C", 0.5, 0.3333, 0.4977], ["C", 0.6667, 0.6667, 0.4977], ["C", 0.8333, 0.0, 0.4977], ["C", 0.6667, 0.1667, 0.4977], ["C", 0.8333, 0.5, 0.4977], ["C", 0.0, 0.8333, 0.4977], ["C", 0.0, 0.3333, 0.4977], ["Si", 0.1667, 0.6667, 0.4545], ["Si", 0.3333, 0.0, 0.4545], ["Si", 0.1667, 0.1667, 0.4545], ["Si", 0.3333, 0.5, 0.4545], ["Si", 0.5, 0.8333, 0.4545], ["Si", 0.5, 0.3333, 0.4545], ["Si", 0.6667, 0.6667, 0.4545], ["Si", 0.8333, 0.0, 0.4545], ["Si", 0.6667, 0.1667, 0.4545], ["Si", 0.8333, 0.5, 0.4545], ["Si", 0.0, 0.8333, 0.4545], ["Si", 0.0, 0.3333, 0.4545], ["C", 1.0, 0.5, 0.4402], ["C", 0.1667, 0.8333, 0.4402], ["C", 0.0, 0.0, 0.4402], ["C", 0.1667, 0.3333, 0.4402], ["C", 0.3333, 0.6667, 0.4402], ["C", 0.3333, 0.1667, 0.4402], ["C", 0.5, 0.5, 0.4402], ["C", 0.6667, 0.8333, 0.4402], ["C", 0.5, 1.0, 0.4402], ["C", 0.6667, 0.3333, 0.4402], ["C", 0.8333, 0.6667, 0.4402], ["C", 0.8333, 0.1667, 0.4402], ["Si", 1.0, 0.5, 0.3968], ["Si", 0.1667, 0.8333, 0.3968], ["Si", 0.0, 0.0, 0.3968], ["Si", 0.1667, 0.3333, 0.3968], ["Si", 0.3333, 0.6667, 0.3968], ["Si", 0.3333, 0.1667, 0.3968], ["Si", 0.5, 0.5, 0.3968], ["Si", 0.6667, 0.8333, 0.3968], ["Si", 0.5, 1.0, 0.3968], ["Si", 0.6667, 0.3333, 0.3968], ["Si", 0.8333, 0.6667, 0.3968], ["Si", 0.8333, 0.1667, 0.3968], ["C", 0.1667, 0.6667, 0.3824], ["C", 0.3333, 0.0, 0.3824], ["C", 0.1667, 0.1667, 0.3824], ["C", 0.3333, 0.5, 0.3824], ["C", 0.5, 0.8333, 0.3824], ["C", 0.5, 0.3333, 0.3824], ["C", 0.6667, 0.6667, 0.3824], ["C", 0.8333, 0.0, 0.3824], ["C", 0.6667, 0.1667, 0.3824], ["C", 0.8333, 0.5, 0.3824], ["C", 0.0, 0.8333, 0.3824], ["C", 0.0, 0.3333, 0.3824], ["H", 0.1667, 0.6667, 0.3579], ["H", 0.3333, 0.0, 0.3579], ["H", 0.1667, 0.1667, 0.3579], ["H", 0.3333, 0.5, 0.3579], ["H", 0.5, 0.8333, 0.3579], ["H", 0.5, 0.3333, 0.3579], ["H", 0.6667, 0.6667, 0.3579], ["H", 0.8333, 0.0, 0.3579], ["H", 0.6667, 0.1667, 0.3579], ["H", 0.8333, 0.5, 0.3579], ["H", 0.0, 0.8333, 0.3579], ["H", 0.0, 0.3333, 0.3579], ["Si", 0.9991, 0.501, 0.9992], ["Si", 0.1689, 0.8379, 0.0001], ["Si", 0.9999, 0.0012, 0.0009], ["Si", 0.164, 0.331, 0.9979], ["Si", 0.3335, 0.6667, 0.9984], ["Si", 0.339, 0.1745, 0.9995], ["Si", 0.5009, 0.5057, 0.0005], ["Si", 0.6654, 0.8362, 0.9999], ["Si", 0.5017, 0.0024, 0.9988], ["Si", 0.6688, 0.3375, 0.001], ["Si", 0.8365, 0.6711, 0.0002], ["Si", 0.8334, 0.1704, 0.0002], ["C", 0.1674, 0.6695, 0.0128], ["C", 0.3361, 0.0041, 0.0133], ["C", 0.1683, 0.1676, 0.0137], ["C", 0.3309, 0.4993, 0.0136], ["C", 0.4992, 0.8352, 0.0139], ["C", 0.5028, 0.3391, 0.0146], ["C", 0.6693, 0.6717, 0.0139], ["C", 0.8333, 0.0027, 0.0139], ["C", 0.6665, 0.1685, 0.0142], ["C", 0.8346, 0.504, 0.0146], ["C", 0.0023, 0.8362, 0.0148], ["C", 0.0007, 0.335, 0.0139], ["Si", 0.1668, 0.667, 0.0569], ["Si", 0.3339, 0.0005, 0.0572], ["Si", 0.1672, 0.167, 0.0573], ["Si", 0.3322, 0.4993, 0.057], ["Si", 0.4996, 0.8336, 0.0572], ["Si", 0.5003, 0.3344, 0.0577], ["Si", 0.6672, 0.6676, 0.0575], ["Si", 0.8331, 0.0005, 0.0575], ["Si", 0.6664, 0.1666, 0.0576], ["Si", 0.8335, 0.5008, 0.0576], ["Si", 0.0006, 0.8336, 0.0579], ["Si", 0.0002, 0.3335, 0.0572], ["C", 0.1667, 0.5, 0.0719], ["C", 0.3333, 0.8333, 0.0719], ["C", 0.1667, 1.0, 0.0719], ["C", 0.3333, 0.3333, 0.0719], ["C", 0.5, 0.6667, 0.0719], ["C", 0.5, 0.1667, 0.0719], ["C", 0.6667, 0.5, 0.0719], ["C", 0.8333, 0.8333, 0.0719], ["C", 0.6667, 1.0, 0.0719], ["C", 0.8333, 0.3333, 0.0719], ["C", 0.0, 0.6667, 0.0719], ["C", 0.0, 0.1667, 0.0719], ["Si", 0.1667, 0.5, 0.1153], ["Si", 0.3333, 0.8333, 0.1153], ["Si", 0.1667, 1.0, 0.1153], ["Si", 0.3333, 0.3333, 0.1153], ["Si", 0.5, 0.6667, 0.1153], ["Si", 0.5, 0.1667, 0.1153], ["Si", 0.6667, 0.5, 0.1153], ["Si", 0.8333, 0.8333, 0.1153], ["Si", 0.6667, 1.0, 0.1153], ["Si", 0.8333, 0.3333, 0.1153], ["Si", 0.0, 0.6667, 0.1153], ["Si", 0.0, 0.1667, 0.1153], ["C", 0.1667, 0.6667, 0.1297], ["C", 0.3333, 0.0, 0.1297], ["C", 0.1667, 0.1667, 0.1297], ["C", 0.3333, 0.5, 0.1297], ["C", 0.5, 0.8333, 0.1297], ["C", 0.5, 0.3333, 0.1297], ["C", 0.6667, 0.6667, 0.1297], ["C", 0.8333, 0.0, 0.1297], ["C", 0.6667, 0.1667, 0.1297], ["C", 0.8333, 0.5, 0.1297], ["C", 0.0, 0.8333, 0.1297], ["C", 0.0, 0.3333, 0.1297], ["Si", 0.1667, 0.6667, 0.173], ["Si", 0.3333, 0.0, 0.173], ["Si", 0.1667, 0.1667, 0.173], ["Si", 0.3333, 0.5, 0.173], ["Si", 0.5, 0.8333, 0.173], ["Si", 0.5, 0.3333, 0.173], ["Si", 0.6667, 0.6667, 0.173], ["Si", 0.8333, 0.0, 0.173], ["Si", 0.6667, 0.1667, 0.173], ["Si", 0.8333, 0.5, 0.173], ["Si", 0.0, 0.8333, 0.173], ["Si", 0.0, 0.3333, 0.173], ["C", 1.0, 0.5, 0.1872], ["C", 0.1667, 0.8333, 0.1872], ["C", 0.0, 0.0, 0.1872], ["C", 0.1667, 0.3333, 0.1872], ["C", 0.3333, 0.6667, 0.1872], ["C", 0.3333, 0.1667, 0.1872], ["C", 0.5, 0.5, 0.1872], ["C", 0.6667, 0.8333, 0.1872], ["C", 0.5, 1.0, 0.1872], ["C", 0.6667, 0.3333, 0.1872], ["C", 0.8333, 0.6667, 0.1872], ["C", 0.8333, 0.1667, 0.1872], ["Si", 1.0, 0.5, 0.2306], ["Si", 0.1667, 0.8333, 0.2306], ["Si", 0.0, 0.0, 0.2306], ["Si", 0.1667, 0.3333, 0.2306], ["Si", 0.3333, 0.6667, 0.2306], ["Si", 0.3333, 0.1667, 0.2306], ["Si", 0.5, 0.5, 0.2306], ["Si", 0.6667, 0.8333, 0.2306], ["Si", 0.5, 1.0, 0.2306], ["Si", 0.6667, 0.3333, 0.2306], ["Si", 0.8333, 0.6667, 0.2306], ["Si", 0.8333, 0.1667, 0.2306], ["C", 0.1667, 0.6667, 0.245], ["C", 0.3333, 0.0, 0.245], ["C", 0.1667, 0.1667, 0.245], ["C", 0.3333, 0.5, 0.245], ["C", 0.5, 0.8333, 0.245], ["C", 0.5, 0.3333, 0.245], ["C", 0.6667, 0.6667, 0.245], ["C", 0.8333, 0.0, 0.245], ["C", 0.6667, 0.1667, 0.245], ["C", 0.8333, 0.5, 0.245], ["C", 0.0, 0.8333, 0.245], ["C", 0.0, 0.3333, 0.245], ["H", 0.1667, 0.6667, 0.2695], ["H", 0.3333, 0.0, 0.2695], ["H", 0.1667, 0.1667, 0.2695], ["H", 0.3333, 0.5, 0.2695], ["H", 0.5, 0.8333, 0.2695], ["H", 0.5, 0.3333, 0.2695], ["H", 0.6667, 0.6667, 0.2695], ["H", 0.8333, 0.0, 0.2695], ["H", 0.6667, 0.1667, 0.2695], ["H", 0.8333, 0.5, 0.2695], ["H", 0.0, 0.8333, 0.2695], ["H", 0.0, 0.3333, 0.2695], ["Sc", 0.4051, 0.7634, 0.7569], ["O", 0.8199, 0.6489, 0.6644], ["O", 0.2874, 0.4239, 0.8406], ["O", 0.1765, 0.8296, 0.6644], ["O", 0.5075, 0.3227, 0.8475], ["Sc", 0.0064, 0.1608, 0.6924], ["Sc", 0.3721, 0.1641, 0.814], ["O", 0.9836, 0.4893, 0.9625], ["O", 0.4493, 0.2188, 0.9041], ["O", 0.5563, 0.9453, 0.7809], ["O", 0.4815, 0.4895, 0.9049], ["O", 0.3607, 0.9755, 0.8296], ["Ti", 0.1347, 0.4649, 0.876], ["O", 0.7082, 0.5498, 0.7765], ["O", 0.0565, 0.3343, 0.7292], ["O", 0.925, 0.717, 0.7201], ["Ti", 0.263, 0.1077, 0.7345], ["O", 0.0796, 0.0861, 0.7297], ["O", 0.6878, 0.1533, 0.8441], ["O", 0.0012, 0.7605, 0.775], ["O", 0.7089, 0.6973, 0.8331], ["O", 0.0191, 0.5517, 0.7245], ["O", 0.6631, 0.3411, 0.6667], ["Ti", 0.5372, 0.0095, 0.8179], ["O", 0.9945, 0.3337, 0.8448], ["Sc", 0.3401, 0.8607, 0.6897], ["O", 0.1526, 0.3391, 0.6671], ["O", 0.6569, 0.8441, 0.9617], ["O", 0.1477, 0.306, 0.9609], ["O", 0.8238, 0.134, 0.6672], ["O", 0.9884, 0.4928, 0.7894], ["Sc", 0.353, 0.0371, 0.9331], ["Sc", 0.1519, 0.9374, 0.8742], ["Sc", 0.6609, 0.6572, 0.6873], ["O", 0.5299, 0.9368, 0.7216], ["Sc", 0.9642, 0.1155, 0.7625], ["O", 0.4975, 0.1822, 0.7244], ["Ti", 0.8726, 0.8537, 0.824], ["O", 0.5786, 0.2062, 0.7915], ["O", 0.2373, 0.7667, 0.7758], ["Sc", 0.8357, 0.3499, 0.9357], ["O", 0.517, 0.9871, 0.6648], ["Sc", 0.8146, 0.7381, 0.7536], ["O", 0.2743, 0.0984, 0.7738], ["O", 0.3624, 0.191, 0.9621], ["Sc", 0.5474, 0.3891, 0.9349], ["O", 0.8578, 0.6918, 0.9623], ["O", 0.1196, 0.2459, 0.7951], ["Sc", 0.8452, 0.3242, 0.8168], ["Sc", 0.1586, 0.513, 0.6942], ["Sc", 0.9236, 0.5768, 0.8785], ["O", 0.5066, 0.0067, 0.9603], ["Sc", 0.6447, 0.497, 0.8198], ["O", 0.992, 0.989, 0.9628], ["Sc", 0.6381, 0.1228, 0.75], ["O", 0.7395, 0.4378, 0.9052], ["O", 0.5415, 0.8775, 0.8456], ["O", 0.6738, 0.3417, 0.9633], ["O", 0.8704, 0.916, 0.7842], ["Sc", 0.6283, 0.2691, 0.8766], ["O", 0.2186, 0.1265, 0.8494], ["Sc", 0.3652, 0.7864, 0.874], ["Ti", 0.2986, 0.4191, 0.7986], ["Sc", 0.0767, 0.2019, 0.8419], ["O", 0.3521, 0.1768, 0.6655], ["Sc", 0.4616, 0.6452, 0.9306], ["O", 0.9928, 0.4956, 0.666], ["O", 0.3413, 0.6641, 0.9616], ["O", 0.6821, 0.7909, 0.7216], ["O", 0.7984, 0.4615, 0.842], ["O", 0.6835, 0.1479, 0.9062], ["Ti", 0.6778, 0.9516, 0.6979], ["O", 0.645, 0.4898, 0.7141], ["O", 0.8412, 0.0307, 0.9125], ["O", 0.1692, 0.8571, 0.9612], ["O", 0.5093, 0.5184, 0.963], ["O", 0.4428, 0.3745, 0.7935], ["O", 0.9899, 0.449, 0.8998], ["O", 0.3046, 0.5989, 0.8952], ["Ti", 0.4902, 0.3115, 0.6908], ["O", 0.1418, 0.2862, 0.8889], ["Ti", 0.101, 0.7478, 0.7408], ["O", 0.0124, 0.8085, 0.8382], ["Sc", 0.054, 0.1548, 0.9293], ["O", 0.5546, 0.8564, 0.9063], ["O", 0.8153, 0.0766, 0.7245], ["Sc", 0.7184, 0.0107, 0.8733], ["O", 0.8211, 0.1668, 0.9618], ["O", 0.6602, 0.8242, 0.6637], ["O", 0.3061, 0.9127, 0.8944], ["O", 0.1431, 0.639, 0.8545], ["Sc", 0.0941, 0.7002, 0.8082], ["Sc", 0.3596, 0.3305, 0.877], ["O", 0.3714, 0.3126, 0.7242], ["Ti", 0.9462, 0.3917, 0.7518], ["O", 0.2759, 0.6953, 0.7207], ["Sc", 0.844, 0.5133, 0.6966], ["O", 0.8441, 0.2124, 0.7773], ["O", 0.7675, 0.3422, 0.7363], ["O", 0.495, 0.4817, 0.6653], ["O", 0.9834, 0.7604, 0.9016], ["O", 0.1425, 0.0263, 0.9153], ["O", 0.8866, 0.0056, 0.8473], ["Sc", 0.5637, 0.3657, 0.7539], ["O", 0.3589, 0.5809, 0.7783], ["Ti", 0.6768, 0.9971, 0.9361], ["Ti", 0.0069, 0.8378, 0.9404], ["O", 0.0002, 0.0118, 0.6655], ["O", 0.231, 0.9222, 0.7229], ["O", 0.3203, 0.665, 0.6651]]}, "definitions": "The barrier for holes is the channel's valence edge less the insulator's, and that for electrons is the insulator's conduction edge less the channel's. By our own rule, the glass's valence edge passes over one filled level for every 20 anions, which in oxides usually puts it 0.2 to 0.7 eV under the highest, and with nitrogen can put it further. Its conduction edge passes over up to as many empty levels that are spread over fewer than ten atoms.", "run_times": ["r²SCAN and HSE06 on the channel's crystal (8 atoms): 8 s on 16 vCPUs (Intel Xeon).", "melt, quench and vibrations of the glass with PET-MAD, 6 runs (106 atoms): 1,505 to 1,633 s each on 4 vCPUs (AMD EPYC).", "r²SCAN relaxation of the glass in the DFT code, 6 runs (106 atoms): 183 to 1,069 s each on 16 vCPUs (Intel Xeon).", "levels of the glass in the DFT code, once with HSE06 and twice with dielectric-dependent PBE0, 6 runs (106 atoms): 394 to 716 s each on 16 vCPUs (Intel Xeon).", "melt and quench of the insulator on the channel with PET-MAD, 10 runs (278 atoms): 674 to 1,589 s each on 16 vCPUs (AMD EPYC, Intel Xeon).", "r²SCAN relaxation of the stack in the DFT code, 10 runs (374 atoms): 216 to 504 s each on 16 vCPUs (Intel Xeon)."]}